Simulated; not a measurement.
{"formula": "MnRuP", "space_group": "Pnma", "property": "Bader charges", "method": {"name": "r²SCAN, with Bader's analysis of the density", "program": "our DFT code", "known_error": "In our tests on over 100 crystals, our DFT code's and VASP's mean charges of an element differed by 0.01 e in the median, and by about 0.3 e at most, in perchlorates, where our DFT code's match a calculation with all the electrons."}, "notes": ["A Bader charge is not an oxidation state: in a salt it's usually smaller, and in an alloy it also counts how the atoms share the space.", "Our own script averages the atoms' charges, and gives any maximum of the density on a bond between two like atoms of a non-metal or metalloid to those atoms.", "Electrons between the atoms, as in an electride, count as an atom's unless the density has a maximum there.", "The remaining notes are on the crystal's structure and ground state.", "r²SCAN can give a metal moments that are too large, or that the real one lacks, and can choose the wrong order.", "r²SCAN's large moments on Mn made several metals' volumes over 5% too large in our tests."], "caution": "The crystal's structure or ground state is in some doubt; see the notes after the results.", "structure": {"cell": {"a": 6.225, "b": 3.721, "c": 6.99}, "sites": [["Mn", "4c", 0.0232, 0.25, 0.1677], ["Ru", "4c", 0.1564, 0.25, 0.5637], ["P", "4c", 0.2826, 0.25, 0.8714]], "relaxed_in": "r²SCAN", "starting_structure": "a calculated one, made by putting other elements into a structure from the Materials Project or the Crystallography Open Database and relaxing it with the learned potential PET-OMat"}, "values": {"mean_charges_e": {"Mn": 0.91, "Ru": -0.31, "P": -0.61}, "mean_basin_volumes_Å3": {"Mn": 10.8, "Ru": 15.3, "P": 14.3}}, "ground_state": {"method": "r²SCAN", "program": "our DFT code", "energy_above_hull_meV_per_atom": 0, "magnetic_order": "antiferromagnetic"}, "notes_on_the_results": {"notes": ["The remaining notes are on the crystal's structure and ground state.", "The ground state's bands, in r²SCAN, touch or overlap only slightly, and that functional can close a real gap."]}, "run_times": {"this_property": ["Our DFT code, r²SCAN single point with Bader charges (24 atoms, 294 k-points, spin-polarised): 2.4 min on 16 vCPUs (AMD EPYC)."]}}